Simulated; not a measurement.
{"formula": "SrB2S3O13", "space_group": "Pnma", "property": "Bader charges", "method": {"name": "r²SCAN, with Bader's analysis of the density", "program": "our DFT code", "known_error": "In our tests on over 100 crystals, our DFT code's and VASP's mean charges of an element differed by 0.01 e in the median, and by about 0.3 e at most, in perchlorates, where our DFT code's match a calculation with all the electrons."}, "notes": ["Sites are numbered by element in the order of the structure's list, and are given only where an element's atoms differ by 0.05 e or more.", "A Bader charge is not an oxidation state: in a salt it's usually smaller, and in an alloy it also counts how the atoms share the space.", "Our own script averages the atoms' charges, and gives any maximum of the density on a bond between two like atoms of a non-metal or metalloid to those atoms.", "The remaining notes are on the crystal's structure and ground state.", "The gap in r²SCAN is typically 20 to 30% too narrow, by our tests."], "values": {"mean_charges_e": {"Sr": 1.76, "B": 2.45, "S": 4.1, "O": -1.46}, "charges_of_unlike_sites_e": {"O1": -1.4, "O2": -1.42, "O3": -1.65, "O4": -1.47, "O5": -1.46, "O6": -1.48, "O7": -1.41, "O8": -1.42}, "mean_basin_volumes_Å3": {"Sr": 16.6, "B": 1.1, "S": 3.4, "O": 14.9}}, "structure": {"cell": {"a": 16.657, "b": 12.152, "c": 4.402}, "sites": [["Sr", "4c", 0.2179, 0.25, 0.03], ["B", "8d", 0.0811, 0.6471, 0.5689], ["S", "4c", 0.05, 0.25, 0.6365], ["S", "8d", 0.1523, 0.5601, 0.0618], ["O", "4c", 0.0529, 0.25, 0.9611], ["O", "4c", 0.1299, 0.25, 0.5072], ["O", "4c", 0.3799, 0.25, 0.0403], ["O", "8d", 0.0045, 0.1498, 0.5187], ["O", "8d", 0.0794, 0.6012, 0.8857], ["O", "8d", 0.1233, 0.5601, 0.3902], ["O", "8d", 0.1703, 0.0519, 0.9867], ["O", "8d", 0.2182, 0.6368, 0.0248]], "relaxed_in": "r²SCAN", "starting_structure": "a calculated one from the Open Quantum Materials Database"}, "ground_state": {"method": "r²SCAN", "program": "our DFT code", "energy_above_hull_meV_per_atom": 0, "magnetic_order": "none"}, "run_times": {"this_property": ["Our DFT code, r²SCAN single point with Bader charges (76 atoms, 60 k-points): 63 s on 16 vCPUs (Intel Xeon)."]}}